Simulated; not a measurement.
{"formula": "Ca2MgRh4Ga3", "space_group": "P-4m2", "property": "Bader charges", "method": {"name": "r²SCAN, with Bader's analysis of the density", "program": "our DFT code", "known_error": "In our tests on over 100 crystals, our DFT code's and VASP's mean charges of an element differed by 0.01 e in the median, and by about 0.3 e at most, in perchlorates, where our DFT code's match a calculation with all the electrons."}, "notes": ["Sites are numbered by element in the order of the structure's list, and are given only where an element's atoms differ by 0.05 e or more.", "A Bader charge is not an oxidation state: in a salt it's usually smaller, and in an alloy it also counts how the atoms share the space.", "Our own script averages the atoms' charges, and gives any maximum of the density on a bond between two like atoms of a non-metal or metalloid to those atoms.", "Electrons between the atoms, as in an electride, count as an atom's unless the density has a maximum there."], "structure": {"cell": {"a": 4.26, "c": 10.098}, "sites": [["Ca", "2g", 0, 0.5, 0.265], ["Mg", "1a", 0, 0, 0], ["Rh", "1c", 0.5, 0.5, 0.5], ["Rh", "1d", 0, 0, 0.5], ["Rh", "2g", 0, 0.5, 0.8648], ["Ga", "1b", 0.5, 0.5, 0], ["Ga", "2g", 0, 0.5, 0.6218]], "relaxed_in": "r²SCAN", "starting_structure": "a calculated one from the Alexandria database"}, "values": {"mean_charges_e": {"Ca": 1.44, "Mg": 1.5, "Rh": -1.22, "Ga": 0.16}, "charges_of_unlike_sites_e": {"Rh1": -0.83, "Rh2": -0.83, "Rh3": -1.6, "Ga1": 0.04, "Ga2": 0.23}, "mean_basin_volumes_Å3": {"Ca": 13.8, "Mg": 6.2, "Rh": 25.1, "Ga": 16.4}}, "ground_state": {"method": "r²SCAN", "program": "our DFT code", "energy_above_hull_meV_per_atom": 60, "magnetic_order": "none"}, "run_times": {"this_property": ["Our DFT code, r²SCAN single point with Bader charges (10 atoms, 486 k-points): 40 s on 4 vCPUs (AMD EPYC)."]}}